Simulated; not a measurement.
{"formula": "Ag2UO2F4", "space_group": "C2/m", "property": "orbital make-up of the electronic states", "method": {"name": "r²SCAN, with Löwdin's projections of the states", "program": "our DFT code", "known_error": "In our tests on 61 crystals, our DFT code and VASP agreed within 0.05 eV on a centre and 1 point on a share nine times in ten, but another choice of orbitals often changes a share by 10 to 60% of itself, and typically moves a centre by 0.1 eV, or by 0.3 for an early metal's d and 0.7 for a metal's p."}, "notes": ["Our DFT code projects the states on free atoms' orbitals, made orthogonal by Löwdin's method, and our own script averages over energy, so counts and shares are approximate.", "A shell's centre is the mean energy of the middle 80% of its filled states, over all its element's atoms, and its marks are the means around their 10% and 90% points. Its count includes its share of the bonds, so a formally empty shell has one too.", "What a shell has below the lowest energy that is counted, as in the 2s bands of N, O and F, is left out, so its count can be short.", "Energies are from the valence-band top, and states are counted down to −12 eV. A shell may have gaps between its marks, so its centre is a mean and needn't be a level. Weight in a distant band can pull a mark far out, and the centre too.", "In reality the 5f states of U are much changed by spin–orbit coupling and by correlation, which are left out, so their figures are only a rough guide.", "The shares of the highest filled and the lowest empty state are means over any states that are degenerate with them. Those within 0.3 eV can differ, since a flatter band nearby can outweigh that state.", "The rest of the states lies in shells that aren't named, such as most elements' outer s, or in no orbital, as between the atoms. Most metals' empty p shells aren't projected on, so their neighbours' counts and shares take in part of that weight.", "The d shell of U is wide enough to take in part of the neighbours' states, so its weight in the filled states can be too high.", "The remaining notes are on the crystal's structure and ground state.", "Where empty 5f levels set the gap, that in r²SCAN can be far narrower than a hybrid functional's, and we haven't tested it against measurement.", "With spin–orbit coupling a gap in r²SCAN is usually too narrow, so it needn't be nearer the real one than the gap without."], "structure": {"cell": {"a": 9.833, "b": 6.408, "c": 4.077, "beta": 98.73}, "sites": [["Ag", "4i", 0.3596, 0, 0.645], ["U", "2a", 0, 0, 0], ["O", "4i", 0.1293, 0, 0.3715], ["F", "8j", 0.1067, 0.2813, 0.8444]], "relaxed_in": "r²SCAN", "starting_structure": "a calculated one from the Alexandria database"}, "values": {"filled_shells": {"Ag 4d": {"electrons_per_atom": 9.9, "centre_eV": -0.79, "lower_mark_eV": -2.5, "upper_mark_eV": -0.2}, "U 6d": {"electrons_per_atom": 1.5, "centre_eV": -4.36, "lower_mark_eV": -5.1, "upper_mark_eV": -2.4}, "U 5f": {"electrons_per_atom": 2.5, "centre_eV": -2.6, "lower_mark_eV": -4.3, "upper_mark_eV": -0.5}, "O 2p": {"electrons_per_atom": 4.3, "centre_eV": -3.12, "lower_mark_eV": -4.8, "upper_mark_eV": -1.4}, "F 2p": {"electrons_per_atom": 5.5, "centre_eV": -3.56, "lower_mark_eV": -4.8, "upper_mark_eV": -1.7}}, "shares_within_0.3_eV_of_the_valence_band_top_percent": {"Ag 4d": 75, "F 2p": 13, "O 2p": 5, "U 5f": 5, "the rest": 2}, "shares_within_0.3_eV_of_the_conduction_band_bottom_percent": {"U 5f": 96, "F 2p": 3, "the rest": 1}, "shares_of_the_highest_filled_state_percent": {"Ag 4d": 71, "F 2p": 21, "U 5f": 4, "O 2p": 3, "the rest": 1}, "shares_of_the_lowest_empty_state_percent": {"U 5f": 98, "F 2p": 1, "the rest": 1}}, "ground_state": {"method": "r²SCAN", "program": "our DFT code", "energy_above_hull_meV_per_atom": 15, "magnetic_order": "none"}, "run_times": {"this_property": ["Our DFT code, r²SCAN single point with density of states (9 atoms, 150 k-points, 1,694-point k-mesh for the density of states): 40 s on 16 vCPUs (Intel Xeon)."]}}